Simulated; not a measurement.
{"formula": "Lu3AlO6", "space_group": "Cmc2_1", "property": "point defect", "of": {"defect": "Lu on Al's site"}, "method": {"name": "r²SCAN supercell at one k-point, searched from several starting structures in PBEsol, corrected for its size, and set against HSE06's band edges", "program": "VASP 6.6.1, with our DFT code for the band edges and the permittivity, and pydefect 0.10.1 for the correction"}, "notes": ["Charges from +2 to −2 were calculated, in a supercell of 80 atoms whose images lie 10.1 Å apart. There, at one mean-value k-point, away from Γ, VASP relaxed 18 defect structures with PBEsol, and then, with r²SCAN, the best at each charge that the defect held. A relaxation stops, often at its first step in the second functional, once it is predicted to gain under 4 meV more in the first or 8 meV in the second, and that gain is counted. One that runs out of steps may have up to 50 meV left. The size correction (after Kumagai and Oba) uses a static permittivity of 12.8 to 13.6 by axis.", "Each charge's spin was chosen at a k-point that splits degenerate levels, and in PBEsol unless another came close there, so a higher one may be the true one. An electron that might trap itself beside it wasn't sought. Only the nearest neighbours are listed, so longer bonds may be left out.", "The remaining notes are on the crystal's structure and ground state.", "The gap in r²SCAN is typically 20 to 30% too narrow, by our tests."], "caution": "Some of these results are doubtful; see the notes after them.", "structure": {"cell": {"a": 8.642, "b": 10.806, "c": 5.269}, "sites": [["Lu", "4a", 0, 0.1023, 0], ["Lu", "8b", 0.192, 0.3947, 0.0486], ["Al", "4a", 0, 0.3049, 0.5818], ["O", "4a", 0, 0.2852, 0.2499], ["O", "4a", 0, 0.4572, 0.7091], ["O", "8b", 0.1553, 0.2367, 0.7508], ["O", "8b", 0.1609, 0.0178, 0.2749]], "relaxed_in": "r²SCAN", "starting_structure": "a calculated one from the Materials Project"}, "values": {"stable_charges": null, "transition_levels": null, "formation_energy_with_fermi_level_at_valence_band_top_eV": null, "formation_energy_with_fermi_level_in_mid_gap_eV": null}, "ground_state": {"method": "r²SCAN", "program": "our DFT code", "energy_above_hull_meV_per_atom": 30, "magnetic_order": "none"}, "notes_on_the_results": {"notes": ["The band edges are HSE06's, by our DFT code, 5.8 eV apart. Aligned by the mean electrostatic potential, HSE06's valence-band top lies 0.89 eV below r²SCAN's, and its conduction-band bottom 0.22 eV above r²SCAN's, whose gap is 4.67 eV with the supercell's settings. Unless it is said below, a deep level stays put while those edges move, so its depth changes by that edge's shift.", "The defect's levels aren't settled, since r²SCAN puts Lu's 4f levels so high that they make much of the valence-band top, and would take a hole that belongs elsewhere.", "What follows is what came out all the same, and none of it is settled. As the Fermi level rises through the gap, the defect's charge goes from +1 to 0, then −1, then −2. (+1/0) lies 0.53 eV above the valence-band top and 5.27 eV below the conduction-band bottom: its hole traps itself on a pair of O that were 2.62 Å apart. That comes from the closed shell's own orbital, counted from the band edge, which avoids the self-interaction that spreads such a carrier. This level moves with that edge, so HSE06's shift is no part of its depth. This study doesn't try the perfect crystal, which may trap a hole as deeply by itself. (0/−1) lies 5.40 eV above the valence-band top and 0.39 eV below the conduction-band bottom. (−1/−2) lies 5.68 eV above the valence-band top and 0.11 eV below the conduction-band bottom.", "At a charge of 0, it has 4 O at 2.06 Å, where Al had 4 O at 1.77 Å. At a charge of −1, with one unpaired electron and 71% of the atoms' spin on three Lu, it has 4 O at 2.06 to 2.13 Å, where Al had 4 O at 1.77 Å. At a charge of −2, with two unpaired electrons and 73% of the atoms' spin on five Lu, it has 4 O at 2.06 to 2.15 Å, where Al had 4 O at 1.77 Å, and lies 0.3 Å off the site. At a charge of +1 the defect has the trapped hole. It is shared by two O, which close from 2.62 to 2.40 Å and hold 37% and 29% of its orbital.", "Formation energy, not settled: 1.90 eV with the Fermi level in mid-gap (1.38 eV at the valence-band top and 1.40 eV at the conduction-band bottom), under the conditions of growth that favour the defect most, with chemical potentials, counted from the elements at 0 K, of −1.36 eV for Lu and −0.15 eV for Al, in equilibrium with solid Lu₂O₃ from the Materials Project and solid Lu₃Al₅O₁₂ from the Materials Project. These energies put the crystal 30 meV per atom above its competing phases of other formulas, which is within the functional's error, so it is taken as level with them, which narrows the chemical potentials' range or fixes them.", "At a charge of +1 the defect can capture an electron from the conduction-band bottom, which frees 5.27 eV. Its luminescence isn't settled, since its levels aren't, so these numbers are only for information. The atoms then move, by 2.8 amu^½ Å in mass-weighted distance, and give 1.04 eV to phonons, so the emission peaks at 4.22 eV. Of that relaxation, 0.35 eV is the correction for the cell's size, mostly for the ions' polarisation beyond it. The motion and its forces are only those within the cell. By the forces that set off that motion, the phonons' mean energy is 54 meV, and so the Huang–Rhys factor is 19. That makes the band 0.56 eV wide at half its height in the cold, and 0.63 eV at 300 K. The two states' parabolas cross 4.3 eV up, which is the classical barrier to capture without light. Any error in HSE06's gap passes into these energies.", "That near the conduction-band bottom, and at so high a charge, (−1/−2) may not lie in the gap at all, given the error of the correction for the cell's size."], "on_the_method": {"known_error": "This sort of defect wasn't checked systematically, but donors' levels deeper than 0.1 eV were 0.4 eV from measured ones on average, and anion vacancies' 0.6 eV; formation energies were 0.5 eV off for Schottky and Frenkel pairs, nearly all in halides, and a like calculation of neutral oxygen vacancies was 0.8 eV off."}}, "run_times": {"this_property": ["Our DFT code, r²SCAN single point (20 atoms, 48 k-points): 12 s on 4 vCPUs (AMD EPYC).", "Our DFT code, HSE06 single point with band energies (20 atoms, 36 k-points, bands at 1 k-point): 77 s on 16 vCPUs (AMD EPYC).", "Our DFT code, r²SCAN single point with band energies (20 atoms, 90 k-points, bands at 4 k-points): 28 s on 4 vCPUs (AMD EPYC).", "Our DFT code, r²SCAN DFPT Γ-point phonons, permittivity and Born charges with their ground state (20 atoms, 48 k-points, further k-points of its own for the field's response): 64 s on 16 vCPUs (AMD EPYC).", "pydefect, finite-size charge corrections, 25 runs: 2 to 6 s each on 4 vCPUs (AMD EPYC), summing to 78 s.", "Its runs, timed or not, include those on the perfect crystal, and any on an element, but not those behind its hull of competing phases."]}}